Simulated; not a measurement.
{"material": "amorphous Ta₀.₉Al₀.₁O₂.₄ on Ge", "family": "amorphous insulators on silicon, germanium and other cubic channels", "design": {"channel": "Ge", "host": "Ta", "guest": "Al", "share": 0.1, "nitrogen": 0}, "what": "one cell of amorphous Ta₀.₉Al₀.₁O₂.₄", "formula": "Al3Ta27O72", "method": "Quenched from the melt with the learned potential PET-MAD, which also gave the vibrations, and relaxed with its cell in r²SCAN (our DFT code). The gap with vibrations is from one snapshot, so its difference from the gap at rest is noisy. A gap is at Γ. It passes over one filled level for every 20 anions, and up to as many empty ones that are spread over fewer than ten atoms. The optical permittivity is from r²SCAN in VASP.", "check_against_measurements": {"summary": "This method failed its check, against internal photoemission from one group on 12 channels and photoemission from seven groups on silicon. Between channels, a change in the insulator's conduction edge over the channel's valence edge was 0.68 eV off (root mean square), where 0.5 was allowed and predicting no change gives 0.70. A change of insulator was 0.69 eV off for electrons, against 0.64, and 0.87 for holes, against 0.92. Without silica, both were about twice as far off as predicting no change. Against internal photoemission, the conduction edges of insulators other than silica lay 0.5 eV too low on silicon, on average, and 0.5 eV too high on germanium. Barriers for holes were 0.7 eV too high on average, and Al₂O₃'s and HfO₂'s on silicon 0.9 to 2.3 eV too high. Nine of the alloy channels weren't compared, SiGe among them. The channel's gap, which the barrier for electrons subtracts, is unchecked, as are the density, the permittivity and the bonds.", "properties": {}}, "caveats": ["By our own rule, a cell is partly crystallised if its cations' strongest Bragg peak is over half a perfect crystal's. Glassy ones have 0.15 to 0.4 of it, and some lie between.", "The hybrid's gaps of these glasses can miss those of real films by about 2 eV either way. Silica's is 9.9 eV against a measured 8.9 (Afanas'ev and Stesmans, 2000)."], "quench_ps": 13.8, "partly_crystallised": false, "density_g_cm3": 6.519, "optical_permittivity_zz": 3.837, "gap_ev": {"r2scan": 3.938, "hse06": 4.848, "dielectric_dependent_pbe0": 5.715, "dielectric_dependent_pbe0_with_vibrations": 5.714}, "cations": {"Al": {"anions_around": 4.0, "median_bond_angstrom": 1.756}, "Ta": {"anions_around": 5.519, "median_bond_angstrom": 1.952}}, "largest_force_left_ev_angstrom": 0.041, "structure_from_learned_potential": {"lattice_angstrom": [[11.589, 0.0, 0.0], [0.0, 11.589, 0.0], [0.0, 0.0, 11.589]], "sites_fractional": [["O", 0.7381, 0.7549, 0.1447], ["Ta", 0.4228, 0.1163, 0.6606], ["Ta", 0.6388, 0.4927, 0.3829], ["Ta", 0.0346, 0.5575, 0.0402], ["O", 0.0622, 0.2434, 0.9088], ["O", 0.2988, 0.4227, 0.2072], ["O", 0.3197, 0.6128, 0.0864], ["Ta", 0.2143, 0.7118, 0.4842], ["Ta", 0.6424, 0.8864, 0.1636], ["O", 0.8877, 0.5743, 0.1098], ["O", 0.3095, 0.9825, 0.6245], ["O", 0.9577, 0.4632, 0.9221], ["Ta", 0.7976, 0.7643, 0.6965], ["Ta", 0.1534, 0.2994, 0.5707], ["O", 0.9425, 0.148, 0.2539], ["O", 0.2109, 0.0996, 0.8166], ["O", 0.473, 0.5813, 0.6981], ["O", 0.6222, 0.1031, 0.3713], ["Ta", 0.5719, 0.9281, 0.8449], ["O", 0.4439, 0.0202, 0.8006], ["Ta", 0.7852, 0.8573, 0.4443], ["Al", 0.1817, 0.0, 0.7071], ["O", 0.315, 0.3051, 0.9507], ["O", 0.722, 0.4462, 0.5265], ["O", 0.3004, 0.0711, 0.0376], ["O", 0.8659, 0.6283, 0.5789], ["O", 0.6433, 0.8841, 0.3468], ["O", 0.5216, 0.2291, 0.7194], ["O", 0.4907, 0.3803, 0.0784], ["Ta", 0.3785, 0.7621, 0.0947], ["O", 0.8622, 0.4094, 0.6957], ["O", 0.0945, 0.3689, 0.7105], ["Ta", 0.5168, 0.7101, 0.5824], ["O", 0.7558, 0.0012, 0.1788], ["O", 0.8425, 0.2378, 0.8369], ["O", 0.202, 0.4204, 0.4744], ["O", 0.1406, 0.2053, 0.1119], ["Ta", 0.8505, 0.306, 0.5391], ["O", 0.8668, 0.8696, 0.5877], ["O", 0.7153, 0.8691, 0.7831], ["O", 0.74, 0.2243, 0.6313], ["O", 0.3933, 0.116, 0.4858], ["Ta", 0.9234, 0.5863, 0.4329], ["O", 0.9896, 0.2339, 0.5724], ["O", 0.2007, 0.0592, 0.2827], ["O", 0.2541, 0.6554, 0.8059], ["Ta", 0.7752, 0.1231, 0.2946], ["O", 0.1155, 0.0316, 0.5738], ["O", 0.0762, 0.6816, 0.9502], ["Al", 0.7758, 0.5214, 0.6489], ["O", 0.6113, 0.9007, 0.9966], ["O", 0.4861, 0.8415, 0.495], ["Ta", 0.5179, 0.9951, 0.4371], ["O", 0.5533, 0.0326, 0.5948], ["O", 0.5045, 0.989, 0.1677], ["O", 0.4153, 0.194, 0.218], ["O", 0.4209, 0.7863, 0.9395], ["O", 0.0816, 0.6143, 0.4064], ["O", 0.9505, 0.4355, 0.4829], ["Ta", 0.099, 0.7281, 0.7814], ["O", 0.8773, 0.7498, 0.3755], ["O", 0.1313, 0.8798, 0.7838], ["O", 0.663, 0.4335, 0.2159], ["O", 0.6546, 0.0756, 0.843], ["O", 0.5077, 0.7874, 0.7464], ["Ta", 0.5438, 0.2988, 0.2169], ["Ta", 0.3525, 0.0372, 0.1897], ["Ta", 0.0941, 0.1961, 0.2644], ["O", 0.8115, 0.5327, 0.3277], ["O", 0.6811, 0.7702, 0.5567], ["O", 0.7096, 0.6256, 0.7313], ["Ta", 0.7307, 0.5896, 0.1619], ["O", 0.1986, 0.8632, 0.4391], ["O", 0.4392, 0.5226, 0.9219], ["Ta", 0.1889, 0.4922, 0.3141], ["O", 0.1691, 0.4592, 0.0039], ["Ta", 0.2109, 0.1833, 0.9547], ["O", 0.2862, 0.6193, 0.3632], ["O", 0.6401, 0.3539, 0.8736], ["Ta", 0.236, 0.0324, 0.4631], ["O", 0.672, 0.2111, 0.186], ["O", 0.283, 0.2288, 0.6347], ["Ta", 0.4118, 0.6562, 0.8216], ["O", 0.1051, 0.5652, 0.1905], ["O", 0.6538, 0.5591, 0.0245], ["O", 0.1155, 0.6952, 0.622], ["O", 0.6277, 0.6276, 0.2924], ["O", 0.2865, 0.877, 0.1509], ["O", 0.9349, 0.7282, 0.7793], ["Ta", 0.3229, 0.4482, 0.0473], ["O", 0.5445, 0.5836, 0.4849], ["O", 0.3782, 0.969, 0.3493], ["O", 0.5109, 0.7657, 0.1744], ["Ta", 0.6819, 0.2232, 0.7856], ["Ta", 0.9689, 0.3406, 0.8197], ["Al", 0.5729, 0.4493, 0.964], ["O", 0.0877, 0.3559, 0.2898], ["O", 0.3434, 0.7058, 0.5743], ["O", 0.8289, 0.008, 0.4031], ["O", 0.8, 0.2599, 0.3929], ["O", 0.5294, 0.3664, 0.366], ["O", 0.162, 0.1909, 0.4317]]}, "structure_after_r2scan": {"lattice_angstrom": [[11.585, -0.096, 0.004], [-0.096, 11.66, 0.07], [0.004, 0.07, 11.54]], "sites_fractional": [["O", 0.7385, 0.7574, 0.1449], ["Ta", 0.4227, 0.1141, 0.6611], ["Ta", 0.6392, 0.4911, 0.3829], ["Ta", 0.0347, 0.5565, 0.0395], ["O", 0.0621, 0.2415, 0.9094], ["O", 0.3008, 0.4266, 0.2094], ["O", 0.32, 0.6144, 0.0818], ["Ta", 0.2129, 0.7144, 0.4818], ["Ta", 0.6424, 0.8866, 0.1645], ["O", 0.8877, 0.5759, 0.1083], ["O", 0.3068, 0.982, 0.6263], ["O", 0.9591, 0.4611, 0.9222], ["Ta", 0.7959, 0.7626, 0.6973], ["Ta", 0.1546, 0.2996, 0.571], ["O", 0.9424, 0.1504, 0.2521], ["O", 0.2127, 0.1021, 0.8161], ["O", 0.4667, 0.5816, 0.6983], ["O", 0.6238, 0.0999, 0.3708], ["Ta", 0.5719, 0.9255, 0.8444], ["O", 0.4439, 0.0156, 0.8005], ["Ta", 0.7863, 0.8559, 0.4429], ["Al", 0.1803, 0.0018, 0.7092], ["O", 0.3156, 0.3086, 0.9495], ["O", 0.7226, 0.4455, 0.5267], ["O", 0.3008, 0.0736, 0.0373], ["O", 0.8652, 0.628, 0.5793], ["O", 0.6432, 0.8823, 0.3461], ["O", 0.5212, 0.2266, 0.7207], ["O", 0.4902, 0.381, 0.0795], ["Ta", 0.3786, 0.7634, 0.0935], ["O", 0.8635, 0.4096, 0.6968], ["O", 0.0961, 0.3664, 0.7105], ["Ta", 0.5161, 0.7056, 0.5816], ["O", 0.7547, 0.004, 0.177], ["O", 0.8414, 0.2372, 0.8415], ["O", 0.2041, 0.422, 0.4748], ["O", 0.145, 0.2093, 0.1126], ["Ta", 0.8508, 0.3068, 0.5394], ["O", 0.8673, 0.867, 0.5869], ["O", 0.7155, 0.8677, 0.7827], ["O", 0.7392, 0.226, 0.6347], ["O", 0.3923, 0.1145, 0.4857], ["Ta", 0.9225, 0.5881, 0.4329], ["O", 0.9889, 0.2343, 0.5712], ["O", 0.201, 0.0605, 0.2828], ["O", 0.2534, 0.6599, 0.8069], ["Ta", 0.7751, 0.1235, 0.2936], ["O", 0.1139, 0.0328, 0.5754], ["O", 0.0775, 0.6818, 0.9509], ["Al", 0.7761, 0.5198, 0.6499], ["O", 0.613, 0.9001, 0.9966], ["O", 0.4869, 0.8398, 0.4954], ["Ta", 0.517, 0.9916, 0.4367], ["O", 0.5514, 0.0324, 0.5944], ["O", 0.503, 0.9854, 0.1684], ["O", 0.418, 0.191, 0.2181], ["O", 0.4241, 0.7896, 0.9376], ["O", 0.0817, 0.6144, 0.4071], ["O", 0.9493, 0.4379, 0.4841], ["Ta", 0.0979, 0.7299, 0.7814], ["O", 0.877, 0.7493, 0.374], ["O", 0.1295, 0.881, 0.7863], ["O", 0.6622, 0.4353, 0.2151], ["O", 0.6537, 0.0743, 0.8439], ["O", 0.5088, 0.7845, 0.7439], ["Ta", 0.5446, 0.2985, 0.2174], ["Ta", 0.3516, 0.0357, 0.1894], ["Ta", 0.0947, 0.1977, 0.2646], ["O", 0.8121, 0.5324, 0.3265], ["O", 0.6807, 0.7689, 0.5561], ["O", 0.7067, 0.6224, 0.7297], ["Ta", 0.7313, 0.5925, 0.1605], ["O", 0.1963, 0.8654, 0.4398], ["O", 0.4408, 0.5229, 0.9221], ["Ta", 0.1903, 0.4944, 0.3146], ["O", 0.1687, 0.4587, 0.006], ["Ta", 0.2123, 0.1857, 0.9547], ["O", 0.2846, 0.6249, 0.358], ["O", 0.6388, 0.3531, 0.8761], ["Ta", 0.2352, 0.0346, 0.4642], ["O", 0.6741, 0.2142, 0.1862], ["O", 0.2829, 0.2281, 0.6329], ["Ta", 0.4109, 0.6575, 0.823], ["O", 0.1038, 0.563, 0.1913], ["O", 0.6556, 0.5605, 0.0222], ["O", 0.1153, 0.698, 0.6215], ["O", 0.6302, 0.6271, 0.2933], ["O", 0.2868, 0.8762, 0.1503], ["O", 0.9332, 0.7266, 0.7802], ["Ta", 0.3228, 0.4498, 0.0472], ["O", 0.5449, 0.5812, 0.4851], ["O", 0.3759, 0.9689, 0.3509], ["O", 0.5113, 0.7627, 0.1728], ["Ta", 0.6807, 0.2232, 0.789], ["Ta", 0.9691, 0.3389, 0.8211], ["Al", 0.5729, 0.4499, 0.9642], ["O", 0.0894, 0.3552, 0.2907], ["O", 0.3433, 0.7037, 0.5695], ["O", 0.8301, 0.0067, 0.4011], ["O", 0.7999, 0.2582, 0.3941], ["O", 0.5297, 0.3639, 0.3669], ["O", 0.1633, 0.1913, 0.4314]]}, "run_times": ["r²SCAN and HSE06 on the channel's crystal in our DFT code (8 atoms): 44 s on 16 vCPUs (Intel Xeon).", "melt, quench and vibrations of the glass with PET-MAD, 6 runs (102 atoms): 797 to 1,451 s each on 4 vCPUs (AMD EPYC, Intel Xeon).", "r²SCAN relaxation of the glass in our DFT code, 6 runs (102 atoms): 92 to 294 s each on 16 vCPUs (AMD EPYC).", "levels of the glass in our DFT code, once with HSE06 and twice with dielectric-dependent PBE0, 6 runs (102 atoms): 207 to 438 s each on 16 vCPUs (AMD EPYC, Intel Xeon).", "melt and quench of the insulator on the channel with PET-MAD, 10 runs (226 atoms): 741 to 2,084 s each on 16 vCPUs (AMD EPYC, Intel Xeon).", "r²SCAN relaxation of the stack in our DFT code, 10 runs (226 atoms): 244 to 686 s each on 16 vCPUs (AMD EPYC, Intel Xeon)."]}